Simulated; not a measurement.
{"formula": "Ba3Al3As5", "space_group": "R-3c", "property": "point defect", "of": {"defect": "Al on As's site", "site": ["As", "36f", 0.0633, 0.1988, 0.3117]}, "method": {"name": "HSE06 supercell at one k-point, with the atoms held where r²SCAN+rVV10 left them after a search in PBEsol, and corrected for its size", "program": "VASP 6.6.1, with our DFT code for the band gap and the permittivities, and pydefect 0.10.1 for the correction"}, "notes": ["Only the nearest neighbours are listed, so longer bonds may be left out.", "The remaining notes are on the crystal's structure and ground state.", "The gap in r²SCAN+rVV10 is typically 20 to 30% too narrow, by our tests."], "caution": "Some of these results are doubtful; see the notes after them.", "structure": {"cell": {"a": 14.969, "c": 29.713}, "sites": [["Ba", "6a", 0, 0, 0.25], ["Ba", "12c", 0, 0, 0.1017], ["Ba", "36f", 0.0243, 0.472, 0.3272], ["Al", "18e", 0.271, 0, 0.25], ["Al", "36f", 0.0315, 0.4767, 0.0489], ["As", "18e", 0.6306, 0, 0.25], ["As", "36f", 0.0393, 0.2237, 0.9313], ["As", "36f", 0.0633, 0.1988, 0.3117]], "relaxed_in": "r²SCAN+rVV10", "starting_structure": "a measured one from the Crystallography Open Database"}, "values": {"host_band_gap_eV": 1.95, "stable_charges": null, "transition_levels": [{"charges": "+1/0", "above_valence_band_eV": null, "below_conduction_band_eV": null}, {"charges": "0/-2", "above_valence_band_eV": null, "below_conduction_band_eV": null}]}, "ground_state": {"method": "r²SCAN+rVV10", "program": "our DFT code", "energy_above_hull_meV_per_atom": 0, "magnetic_order": "none"}, "notes_on_the_results": {"notes": ["Charges from +2 to −2 were calculated, in a supercell of 66 atoms whose images lie 13.1 Å apart. There, at one mean-value k-point, away from Γ, VASP relaxed 18 defect structures with PBEsol, and then, with r²SCAN+rVV10, the best at each charge that the defect held. A relaxation stops, often at its first step in the second functional, once it is predicted to gain under 4 meV more in the first or 8 meV in the second, and that gain is counted. One that runs out of steps may have up to 50 meV left. The size correction (after Kumagai and Oba) uses a static permittivity of 16.1. Of three sites it is on the one that is lowest at a charge of −2, by 0.81 and 0.83 eV in PBEsol. Its other charges were started only there, and on another site its levels may differ.", "VASP then ran HSE06 on four of the defect's structures and on the perfect cell, with the atoms held. Those are the states that were stable in r²SCAN or might become so, and the hybrid hasn't tested any other charge. The valence-band top is the perfect cell's highest level, moved by r²SCAN's step from its k-point to the true top, and the gap of 1.9 eV is HSE06's by our DFT code.", "As the Fermi level rises through the gap, the defect's charge seems to go from +1 to 0, then −2. (+1/0) isn't settled, and came out 0.34 eV above the valence-band top and 1.61 eV below the conduction-band bottom. (0/−2) isn't settled: at a charge of −1, the search for a trapped hole found only one that has at most a quarter of its orbital on any one atom, and whose depth this method can't give. Such a carrier can still be a small polaron that one atom shares with its neighbours. By r²SCAN or r²SCAN+rVV10, with the self-interaction taken out, most that we examined had over two thirds of their orbital on seven atoms. Whatever that state's energy, the charges 0 and −2 cross 0.95 eV above the valence-band top and 1.00 eV below the conduction-band bottom. The charge of 0 may not be stable at all, since the state at a charge of −1 may lie lower.", "Counting from the valence-band top, the study from r²SCAN+rVV10's energies, in the same gap, has (+1/0) at 0.38 eV; (0/−2) unsettled at 0.92 eV. Not all of that study's levels are settled.", "At a charge of −2, it has 3 Al at 2.50 to 2.59 Å and 3 Ba at 3.14 to 3.53 Å, where As had 3 Al at 2.49 to 2.56 Å and 3 Ba at 3.21 to 3.68 Å. At a charge of 0, it has 3 Al at 2.53 to 2.63 Å, 1 As at 2.93 Å and 2 Ba at 3.40 to 3.67 Å, where As had 3 Al at 2.49 to 2.56 Å and 2 Ba at 3.21 to 3.51 Å, and lies 0.4 Å off the site. At a charge of +1, with one unpaired electron, it has 3 Al at 2.53 to 2.70 Å, 1 As at 2.83 Å and 1 Ba at 3.53 Å, where As had 3 Al at 2.49 to 2.56 Å and 2 Ba at 3.21 to 3.51 Å (of which 1 Ba is now 3.72 Å away), and lies 0.4 Å off the site."], "on_the_method": {"known_error": "This sort of defect wasn't checked systematically, but donors' levels deeper than 0.1 eV were 0.3 eV from measured ones on average, and anion vacancies' 0.5 eV."}}, "run_times": {"this_property": ["Our DFT code, r²SCAN single point, 2 runs (66 atoms): 17 s (9 k-points) and 25 s (3×3×3 k-mesh) on 16 vCPUs (AMD EPYC).", "Our DFT code, r²SCAN single point with band energies, 3 runs (66 atoms): from 31 s (16 k-points, bands at 4 k-points) to 75 s (9 k-points, bands at 25 k-points) on 16 vCPUs (AMD EPYC), summing to 2.9 min.", "Our DFT code, HSE06 single point (66 atoms, 4 k-points): 9.6 min on 32 vCPUs (AMD EPYC).", "Our DFT code, r²SCAN DFPT Γ-point phonons, permittivity and Born charges with their ground state (66 atoms, 2×2×2 k-mesh, further k-points of its own for the field's response): 7.6 min on 16 vCPUs (AMD EPYC).", "pydefect, finite-size charge corrections, 28 runs: 2 to 6 s each on 4 vCPUs, summing to 92 s.", "Its runs, timed or not, include those on the perfect crystal, and the semilocal search for the defect's structures."]}}